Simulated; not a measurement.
{"material": "amorphous Sn₆₈Zn₁₄Hf₁₂Ge₆ oxide", "nominal_atomic_percent": {"Ge": 2.1, "Hf": 4.2, "O": 65.03, "Sn": 23.78, "Zn": 4.9}, "how_its_cells_were_made": "The learned potential PET-MAD-S 1.6 cooled 6 melts of about 100 atoms (starting temperature 3300 to 3800 K) at 73 to 83 K/ps, with its pressure corrected to DFT's, to 45% of their starting temperature, and then to 300 K in a few ps. VASP, in r²SCAN+rVV10 without spin, then relaxed each glass's atoms and volume at 0 K. Springs kept the hot anions from pairing. So fast a quench leaves more disorder than a real glass has, and the composition may really crystallise or unmix.", "cell": "Number 2 of 6. One cell's values scatter about the glass's.", "atoms_in_the_cell": {"Ge": 2, "Hf": 4, "O": 65, "Sn": 24, "Zn": 5}, "structure": {"method": "A learned potential's quench, last relaxed in r²SCAN+rVV10 by our DFT code.", "cubic_cell_side_angstrom": 10.906, "positions_angstrom": {"Ge": [[1.83, 3.93, 7.82], [0.3, 6.23, 9.41]], "Hf": [[0.57, 6.59, 6.03], [6.18, 6.96, 6.89], [0.34, 0.84, 10.31], [0.58, 9.4, 4.26]], "O": [[1.83, 5.01, 6.42], [1.81, 8.05, 5.39], [4.49, 8.09, 5.57], [8.84, 7.72, 0.28], [6.67, 5.89, 5.07], [4.31, 5.77, 10.01], [1.97, 0.6, 8.9], [4.25, 10.79, 6.91], [0.93, 9.72, 10.5], [9.8, 2.64, 2.3], [4.98, 5.46, 7.39], [7.18, 0.12, 6.49], [7.7, 0.74, 3.67], [5.45, 7.93, 2.29], [8.73, 3.15, 4.63], [0.83, 2.78, 10.8], [9.63, 10.26, 4.53], [2.57, 0.58, 0.59], [9.79, 5.2, 9.77], [9.8, 10.58, 0.64], [3.11, 7.31, 2.65], [0.3, 3.22, 4.73], [2.29, 2.5, 6.44], [10.87, 4.99, 1.64], [2.78, 8.58, 8.34], [6.25, 2.98, 2.75], [5.52, 5.25, 2.03], [8.01, 8.43, 3.28], [5.36, 2.3, 7.95], [10.11, 1.37, 6.07], [0.97, 5.57, 3.97], [8.2, 4.55, 0.78], [6.89, 10.11, 1.0], [10.27, 7.8, 4.93], [2.71, 5.36, 1.13], [10.4, 0.42, 8.53], [5.65, 10.13, 4.19], [9.34, 1.91, 10.47], [6.53, 1.78, 0.32], [2.65, 9.88, 3.57], [0.4, 8.24, 2.43], [2.21, 2.87, 2.75], [3.08, 3.27, 8.84], [4.66, 10.77, 9.73], [3.77, 1.49, 4.47], [0.27, 3.08, 7.85], [3.85, 4.84, 4.49], [0.69, 7.09, 10.89], [9.74, 5.42, 5.84], [5.81, 2.81, 5.22], [6.63, 4.29, 9.82], [7.57, 6.47, 8.18], [1.45, 10.41, 6.05], [7.55, 10.88, 9.08], [0.6, 0.43, 3.33], [8.4, 2.87, 7.66], [7.6, 8.21, 5.89], [6.42, 6.97, 0.13], [1.58, 5.11, 9.2], [8.7, 5.72, 3.12], [4.57, 0.7, 2.16], [3.74, 8.32, 10.87], [5.59, 8.52, 8.07], [0.13, 7.09, 7.92], [4.4, 3.19, 0.12]], "Sn": [[9.7, 1.37, 3.95], [7.22, 8.26, 1.44], [7.62, 9.9, 4.76], [3.07, 9.22, 6.5], [2.57, 0.92, 2.85], [5.89, 10.52, 8.04], [4.34, 6.62, 1.02], [7.86, 5.94, 10.05], [0.91, 1.04, 7.19], [10.54, 8.69, 0.64], [5.71, 1.28, 3.76], [1.37, 6.39, 2.15], [5.69, 4.5, 3.99], [8.48, 6.89, 4.63], [2.82, 9.85, 9.94], [4.88, 4.14, 8.88], [2.25, 3.74, 4.57], [9.77, 3.44, 6.37], [4.56, 1.22, 0.27], [6.33, 3.75, 0.88], [9.98, 3.63, 0.42], [8.01, 0.48, 0.04], [10.07, 4.36, 3.43], [4.25, 8.67, 3.65]], "Zn": [[4.12, 1.81, 6.45], [6.82, 2.71, 6.77], [4.27, 7.44, 9.12], [8.72, 0.84, 7.68], [2.43, 3.9, 10.86]]}}, "density": {"method": "The volume that VASP's r²SCAN+rVV10 gave after the learned potential's quench.", "known_error": "It was 4% from the measured density (root mean square) in 45 oxide glasses and dense films.", "g_per_cm3": 6.5}, "thermal_conductivity": {"method": "Calculated by the harmonic theory of Allen and Feldman, in r²SCAN+rVV10 without spin, by our plane-wave PAW DFT code. That relaxed the cell's atoms again at its volume, to 0.003 eV/Å, and found its force constants by perturbation theory, at 500 eV and Γ. They were interpolated to 4×4×4 wavevectors, with the long-ranged forces of the Born charges. A mode's diffusivity sums its couplings to the others by the heat flux, and we gave that sum's delta function a Gaussian's standard deviation of 1.1 meV, which is four spacings of the lower half of the modes. The modes have Bose–Einstein statistics, and the structure is frozen at every temperature. Anharmonicity, the long free paths of sound waves, any electrons' heat and a film's interfaces are left out.", "known_error": "It usually reads low, and it failed its check on films. For about 55 bulk oxide glasses at room temperature, it gave a median 0.8 of the measured value, and 0.65 to 1.1 for eight in ten. About a quarter of those were measured as diffusivities, which we multiplied by our own heat capacities. For 19 oxide and nitride films the median was 0.8 too, but that range was 0.5 to 1.6, and it predicted the changes between one laboratory's films no better than assuming none. In–Zn and In–Ga–Zn oxides read 0.45 to 0.75, and no oxide of Hf or Zr could be checked. Other temperatures are nearly unchecked, and the cold values can be much lower still, as Si₃N₄'s was at 100 K.", "at_300_k_w_per_m_k": 0.744, "along_x_y_and_z_at_300_k_w_per_m_k": [0.779, 0.764, 0.689], "by_temperature_w_per_m_k": {"100 K": 0.4, "150 K": 0.535, "200 K": 0.63, "250 K": 0.697, "300 K": 0.744, "400 K": 0.803, "500 K": 0.835, "600 K": 0.855}}, "dielectric_response": {"method": "Perturbation theory in r²SCAN+rVV10 by our DFT code, on a shifted 2×2×2 mesh, with the ions' part from the harmonic modes at Γ. One soft mode can dominate that part in a cell.", "known_error": "These weren't themselves checked against measurements. In 356 oxide cells both constants were a median 2% above those of a method in VASP, whose static constant erred by about 25% against measured oxides. That one was 1.6 to 1.8 times too high for five of nine films with much La or Zr, and only 0.4 to 0.6 of the four highest measured constants, those of Nb₂O₅, SrTa₂O₆, LaLuO₃ and a bismuth borate.", "electronic_dielectric_constant": 4.07, "static_dielectric_constant": 13.3, "mean_born_charges_e": {"Ge": 3.58, "Hf": 4.86, "O": -2.08, "Sn": 4.08, "Zn": 2.15}}, "run_times": ["r²SCAN+rVV10 relaxation, perturbation theory with a field and Allen–Feldman sums in our DFT code (100 atoms): 700 s on 16 vCPUs (AMD EPYC)."]}